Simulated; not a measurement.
{"formula": "Li7AmO6", "space_group": "R3", "property": "band gap", "method": {"name": "HSE06, without phonons or spin–orbit coupling", "program": "our DFT code", "known_error": "We have no test on such magnets, and in our tests on four magnetic dioxides of actinides HSE06 missed the measured gap by 0.3 eV on average."}, "notes": ["The least direct gap is taken within one spin.", "With americium this gap may depend on the code: in our one test, of its diiodide, VASP's was 0.4 eV narrower than our DFT code's.", "Spin–orbit coupling, which is left out, splits a partly filled f shell, and may change this gap markedly.", "Coordinates of k are in the reciprocal axes of the conventional cell.", "The remaining notes are on the crystal's structure and ground state.", "Nearly all the compounds of Am from which the hull is built are copies of like elements' compounds, so a missing competing phase is likelier than usual.", "A partly filled 5f shell has several states in r²SCAN, and a calculation can end in one that is up to 0.1 eV per atom above the lowest, with another gap and another ranking of the magnetic orders. In our tests against measurement, r²SCAN bound trivalent americium too weakly, by about 0.8 eV for each Am atom, and tetravalent by 0.4. So it can make americium divalent where it really isn't.", "r²SCAN puts the filled 5f levels of americium too high and the empty ones too low, so the real gap may be much wider than r²SCAN's, as it was by 1.5 to 2 eV in our tests of three dioxides.", "r²SCAN can choose the wrong magnetic order, or give one to a crystal that really has none."], "caution": "The crystal's structure or ground state is in some doubt; see the notes after the results.", "structure": {"cell": {"a": 5.613, "c": 15.301}, "sites": [["Li", "3a", 0, 0, 0], ["Li", "9b", 0.0048, 0.3865, 0.4699], ["Li", "9b", 0.012, 0.7258, 0.5665], ["Am", "3a", 0, 0, 0.3528], ["O", "9b", 0.0424, 0.6766, 0.1052], ["O", "9b", 0.0452, 0.3422, 0.934]], "relaxed_in": "r²SCAN", "starting_structure": "a guess, made by putting other elements into another crystal's structure, with its cell estimated from like compounds, by learned potentials and a fit to DFT's volumes"}, "values": {"band_gap_eV": 2.8, "gap_type": "indirect", "valence_top_at": "Γ", "conduction_bottom_at": "zone-boundary point k = (0, 0, 1.5)", "least_direct_gap_eV": 2.98, "least_direct_gap_at": "zone-boundary point k = (0, 0, 1.5)", "band_gap_with_spin_orbit_eV": null}, "ground_state": {"method": "r²SCAN", "program": "our DFT code", "energy_above_hull_meV_per_atom": 24, "band_gap_eV": 1.21, "band_gap_with_spin_orbit_eV": 1.17, "magnetic_order": "ferromagnetic"}, "notes_on_the_results": {"notes": ["Both edges belong to the majority spin.", "HSE06 with spin–orbit coupling isn't set up here for magnets. The change that the coupling makes in r²SCAN would leave a gap of 2.76 eV, but what it does to this partly filled shell there needn't hold in HSE06.", "The remaining notes are on the crystal's structure and ground state.", "The ground state's moments on americium are the spins alone, without the orbital moments that spin–orbit coupling brings. The real moments on americium, and their order, may be quite different, or they may vanish."]}, "run_times": {"this_property": ["Our DFT code, HSE06 single point with band energies, 2 runs (14 atoms, 4×4×4 k-mesh, bands at 1 k-point, spin-polarised): 37 to 83 s each on 16 vCPUs.", "Our DFT code, PBEsol+U single point, 2 runs (14 atoms, 25 k-points, spin-polarised): 5 to 6 s each on 4 vCPUs (Intel Xeon).", "Our DFT code, PBEsol+U search for the lowest filling of the orbitals (14 atoms, 25 k-points, spin-polarised, light settings): 29 s on 4 vCPUs (Intel Xeon).", "Together these used 35 vCPU-minutes."]}}